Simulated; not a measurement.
{"material": "GaN with La on 16.7% of the cation sites, as a (0001) film at -2% biaxial strain", "wanted": "its permittivity, stiffness and piezoelectric constants", "series": ["GaN with 8 X on cation sites, in a cell of 48 formula units, as a film at -2% strain: the element X changes", "Wurtzites with 8 La on cation sites, in a cell of 48 formula units, as a film at -2% strain: the host changes", "GaN with n La on cation sites, in a cell of 48 formula units, as a film at -2% strain: the number n changes", "GaN with 8 La on cation sites, in a cell of 48 formula units, as a film: the strain changes"], "method": "Plane-wave PAW DFT in our DFT code, at 0 K, in a neutral periodic cell of 48 formula units, Ga40La8N48, with a smooth cutoff centred at 570 eV (510 in HSE06). Structures were searched with the learned potential PET-MAD, and relaxed on the forces of r²SCAN+rVV10. The cations are in one fixed quasi-random arrangement. The film is a bulk cell with no surfaces, whose plane is held at this strain from the same composition's stress-free wurtzite phase (positive is tensile). Its height is free. Values in r²SCAN, PBEsol and LDA are each relaxed again in that functional, on its own lattice. Gaps are between the last filled and the first empty level on four k-points that include Γ, after a search for lower electronic states, and HSE06's are on the r²SCAN+rVV10 structures. Optical permittivities and Born charges are by perturbation theory, on k-points that our DFT code refines. The ions' harmonic response, the stiffness and the Berry phases are by finite differences on a shifted 2×2×2 k-mesh.", "definitions": "Permittivities are relative and at fixed strain, stiffnesses are at fixed field, and piezoelectric constants are the proper ones. All are those of one domain, with no part from moving walls, hopping defects or a change of phase. Axis 3 is c, from a cation to the anion that it bonds along c, and the tensors are averaged about it. d33f = e33/C33 and e31f = e31 − e33·C13/C33 are a clamped film's, kt² = e33²/(e33² + ε₀·ε33·C33), and the sound speed is the longitudinal one at open circuit. Stiffnesses are the slopes of the stress in the strained state, and C13 is that of σ3. The effective polar frequency is that at which one vibration with all the Born charges' strength would give the ions' part of the permittivity. The shifts are means along axis 3, for a field or a strain along it, and linearity is tested only there. Coordinations are Hoppe's effective ones.", "known_errors": ["Mean errors of r²SCAN+rVV10 against measurements at room temperature, with marks that were set beforehand: undoped wurtzites' stiffness, 5% on 15 values (mark 10%); undoped wurtzites' piezoelectric constants, 17% on 6 values (mark 20%); undoped wurtzites' static permittivity, 8% on 5 values (mark 15%); d33 in wurtzite alloys other than AlScN, 57% on 4 values (mark 30%), which misses; their gain in d33, 37% on 6 changes with doping (mark 50%); wurtzites' optical permittivity, 12% on 11 values (mark 10%) and 37% on 5 changes with doping (mark 50%), which misses.", "For GaN alone, the sizes were off by these amounts: static permittivity +0 to +1% (2 values); stiffness −2 to +5% (5 values); optical permittivity +1% (1 value).", "Most alloys' measured values are films' or resonators', and laboratories differ by up to about half, so that error may not all be the method's. Strained films, GaN's piezoelectric constants and hosts other than AlN, GaN and ZnO weren't checked against measurements.", "Against denser k-meshes, in three alloys, the semilocal permittivities, stiffnesses and e33 moved by 0.2% at most, and the shears' e by under 2%.", "In 8 polar cells VASP, along our DFT code's patterns of shifts, differed on average by 12.6% in the ions' part of ε33, 1.2% in e33 and 0.3% in C33.", "In 12 nitride alloys, the standard deviation between two or three quasi-random arrangements was 0 to 8% in e33, 1 to 12% in d33f and 0 to 5% in ε33."], "phases": {"wurtzite": {"static_permittivity_33": {"r²SCAN+rVV10": 14.15, "r²SCAN": 14.32, "PBEsol": 15.02, "LDA": 14.55}, "static_permittivity_11": {"r²SCAN+rVV10": 12.35, "r²SCAN": 12.38, "PBEsol": 13.09, "LDA": 12.76}, "optical_permittivity_33": {"r²SCAN+rVV10": 6.36, "r²SCAN": 6.33, "PBEsol": 6.96, "LDA": 6.81}, "optical_permittivity_11": {"r²SCAN+rVV10": 6.11, "r²SCAN": 6.08, "PBEsol": 6.7, "LDA": 6.56}, "e33_C_per_m2": {"r²SCAN+rVV10": 0.64, "r²SCAN": 0.56, "PBEsol": 0.66, "LDA": 0.75}, "e31_C_per_m2": {"r²SCAN+rVV10": -0.67, "r²SCAN": -0.65, "PBEsol": -0.68, "LDA": -0.72}, "e15_C_per_m2": {"r²SCAN+rVV10": -0.6, "r²SCAN": -0.56, "PBEsol": -0.58, "LDA": -0.62}, "d33f_pm_per_V": {"r²SCAN+rVV10": 2.05, "r²SCAN": 1.84, "PBEsol": 2.28, "LDA": 2.4}, "e31f_C_per_m2": {"r²SCAN+rVV10": -0.91, "r²SCAN": -0.85, "PBEsol": -0.93, "LDA": -1.0}, "thickness_coupling_kt2_percent": {"r²SCAN+rVV10": 1.0, "r²SCAN": 0.8, "PBEsol": 1.1, "LDA": 1.4}, "C33_GPa": {"r²SCAN+rVV10": 311, "r²SCAN": 306, "PBEsol": 291, "LDA": 311}, "C11_GPa": {"r²SCAN+rVV10": 280, "r²SCAN": 279, "PBEsol": 265, "LDA": 280}, "C12_GPa": {"r²SCAN+rVV10": 151, "r²SCAN": 146, "PBEsol": 142, "LDA": 153}, "C13_GPa": {"r²SCAN+rVV10": 114, "r²SCAN": 110, "PBEsol": 110, "LDA": 119}, "C44_GPa": {"r²SCAN+rVV10": 60, "r²SCAN": 62, "PBEsol": 57, "LDA": 59}, "sound_speed_along_c_km_per_s": {"r²SCAN+rVV10": 7.0, "r²SCAN": 6.97, "PBEsol": 6.79, "LDA": 6.93}, "gap_eV": {"r²SCAN+rVV10": 1.66, "r²SCAN": 1.67, "PBEsol": 1.23, "LDA": 1.36, "HSE06": 2.54}, "lattice_constants_A": {"r²SCAN+rVV10": [3.247, 5.409], "r²SCAN": [3.255, 5.421], "PBEsol": [3.25, 5.41], "LDA": [3.219, 5.363]}, "what_explains_them_in_r²SCAN+rVV10": {"c_over_a": 1.666, "mean_u": 0.3737, "least_and_most_buckling_of_a_column_A": [0.22, 0.84], "volume_per_cation_site_A3": 24.69, "density_g_per_cm3": 6.407, "by_element": {"Ga": {"coordination": 4.0, "bond_A": 1.949, "bader_charge_e": 1.63, "born_charge_11_33_e": [2.66, 2.8], "shift_against_N_pm_per_MV_per_cm": 0.29, "shift_against_N_pm_per_percent_of_strain": 0.47}, "La": {"coordination": 4.0, "bond_A": 2.329, "bader_charge_e": 1.84, "born_charge_11_33_e": [3.91, 4.13], "shift_against_N_pm_per_MV_per_cm": 0.57, "shift_against_N_pm_per_percent_of_strain": 2.46}, "N": {"coordination": 3.5, "bond_A": 1.961, "bader_charge_e": -1.67, "born_charge_11_33_e": [-2.87, -3.03]}}, "mean_stress_in_the_plane_GPa": -6.7, "effective_polar_frequency_11_33_per_cm": [472, 444], "ions'_part_of_the_permittivity_33": {"linear": 7.8, "between fields of ±1 MV/cm": 7.8}, "with_the_ions_clamped": {"e33_C_per_m2": -1.06, "C33_GPa": 393}, "ions'_part_of_e33_C_per_m2": {"linear": 1.7, "between strains of ±0.5%": 1.7}}}}, "changes": {"from": "GaN with La on 16.7% of the cation sites, as a (0001) film at 0% biaxial strain", "the wurtzite phase's static permittivity along c": {"r²SCAN+rVV10": -0.26, "r²SCAN": -0.26, "PBEsol": -0.38, "LDA": -0.32, "methods_agree_on_the_sign": "yes"}, "the wurtzite phase's e33, in C/m²": {"r²SCAN+rVV10": -0.28, "r²SCAN": -0.29, "PBEsol": -0.31, "LDA": -0.29, "methods_agree_on_the_sign": "yes"}, "the wurtzite phase's d33 with its plane clamped, in pm/V": {"r²SCAN+rVV10": -1.12, "r²SCAN": -1.14, "PBEsol": -1.33, "LDA": -1.21, "methods_agree_on_the_sign": "yes"}, "the wurtzite phase's thickness coupling kt², in %": {"r²SCAN+rVV10": -1.2, "r²SCAN": -1.1, "PBEsol": -1.4, "LDA": -1.4, "methods_agree_on_the_sign": "yes"}, "the wurtzite phase's C33, in GPa": {"r²SCAN+rVV10": 22, "r²SCAN": 21, "PBEsol": 22, "LDA": 24, "methods_agree_on_the_sign": "yes"}}, "r²SCAN+rVV10_structure_of_the_wurtzite_phase": {"cell_A": [[9.74, 0.0, 0.0], [0.0, 11.247, 0.0], [0.0, 0.0, 10.819]], "fractional_positions": {"Ga": "0.0019 0.0003 0.9962; 0.1595 0.2467 0.9949; 0.9941 0.1614 0.2414; 0.1612 0.4070 0.2408; 0.9918 0.9994 0.4970; 0.1494 0.2513 0.4913; 0.9950 0.1665 0.7468; 0.1641 0.4067 0.7537; 0.0086 0.5044 0.9933; 0.1582 0.7548 0.0043; 0.0039 0.6769 0.2448; 0.1577 0.9285 0.2435; 0.9953 0.5018 0.5096; 0.1498 0.7597 0.5004; 0.9949 0.6686 0.7491; 0.1509 0.9218 0.7554; 0.3268 0.9990 0.9969; 0.4967 0.2517 0.0067; 0.3264 0.1774 0.2410; 0.5120 0.3990 0.2419; 0.5090 0.2450 0.4870; 0.3251 0.1573 0.7513; 0.3271 0.4891 0.0172; 0.4965 0.7510 0.9967; 0.4998 0.9303 0.2533; 0.5095 0.7542 0.5172; 0.5013 0.9209 0.7521; 0.8301 0.2546 0.9864; 0.6717 0.1596 0.2565; 0.6762 0.9938 0.4965; 0.8330 0.2477 0.5093; 0.6670 0.1574 0.7367; 0.8446 0.4208 0.7508; 0.6666 0.5034 0.0013; 0.8458 0.7503 0.9913; 0.8453 0.9195 0.2558; 0.6774 0.5000 0.5168; 0.8360 0.7474 0.5111; 0.6776 0.6744 0.7539; 0.8416 0.9149 0.7433", "La": "0.3328 0.0092 0.4988; 0.5186 0.3891 0.7616; 0.3276 0.6716 0.2448; 0.3310 0.4830 0.4819; 0.3227 0.6739 0.7566; 0.6696 0.0043 0.0043; 0.8479 0.4104 0.2599; 0.6700 0.6837 0.2587", "N": "0.9965 0.0047 0.1790; 0.1536 0.2457 0.1766; 0.9903 0.1623 0.4304; 0.1195 0.4045 0.4166; 0.9965 0.0073 0.6802; 0.1609 0.2437 0.6812; 0.9954 0.1649 0.9296; 0.1660 0.4105 0.9370; 0.0328 0.5215 0.1702; 0.1461 0.7738 0.1788; 0.9942 0.6625 0.4329; 0.1391 0.9135 0.4210; 0.0096 0.5021 0.6923; 0.1310 0.7697 0.6776; 0.0066 0.6654 0.9293; 0.1634 0.9177 0.9387; 0.3297 0.0095 0.1908; 0.5067 0.2335 0.1855; 0.3271 0.2086 0.4172; 0.5447 0.4032 0.4253; 0.3234 0.9913 0.7120; 0.4910 0.2028 0.6597; 0.3314 0.1685 0.9374; 0.4952 0.4187 0.9696; 0.3368 0.4643 0.1998; 0.4984 0.7864 0.1663; 0.3303 0.6926 0.4766; 0.5244 0.9045 0.4308; 0.3237 0.4792 0.6930; 0.5249 0.7633 0.6927; 0.3261 0.6586 0.9840; 0.4758 0.9070 0.9271; 0.6747 0.9967 0.2179; 0.8267 0.2239 0.1659; 0.6754 0.1605 0.4386; 0.8354 0.4139 0.4748; 0.6734 0.9944 0.6868; 0.8303 0.2515 0.6906; 0.6569 0.1982 0.9126; 0.8382 0.4227 0.9385; 0.6546 0.4956 0.1759; 0.8580 0.7669 0.1702; 0.6690 0.6629 0.4715; 0.8364 0.9081 0.4398; 0.6908 0.5140 0.6955; 0.8378 0.7521 0.6900; 0.6694 0.6707 0.9405; 0.8579 0.9073 0.9208"}}, "run_times": ["one phase's search with PET-MAD, and its r²SCAN+rVV10 relaxations in our DFT code (96 atoms): 172 s on 4 vCPUs (AMD EPYC).", "one phase's search with PET-MAD, and its r²SCAN+rVV10 relaxations in our DFT code (96 atoms): 126 s on 8 vCPUs (AMD EPYC).", "one phase's r²SCAN+rVV10 relaxations in our DFT code as a clamped film, with starts and steps from PET-MAD (96 atoms): 262 s on 8 vCPUs (AMD EPYC).", "r²SCAN+rVV10 relaxations and responses to fields and strains, for 1 phase, in our DFT code (96 atoms): 130 s on one H200.", "the phases relaxed again in r²SCAN, in our DFT code, with steps from PET-MAD (96 atoms): 112 s on 8 vCPUs (AMD EPYC).", "r²SCAN relaxations and responses to fields and strains, for 1 phase, in our DFT code (96 atoms): 87 s on one H200.", "the phases relaxed again in PBEsol, in our DFT code, with steps from PET-MAD (96 atoms): 89 s on 8 vCPUs (AMD EPYC).", "PBEsol relaxations and responses to fields and strains, for 1 phase, in our DFT code (96 atoms): 77 s on one H200.", "the phases relaxed again in LDA, in our DFT code, with steps from PET-MAD (96 atoms): 106 s on 8 vCPUs (AMD EPYC).", "LDA relaxations and responses to fields and strains, for 1 phase, in our DFT code (96 atoms): 85 s on one H200.", "HSE06 single points in our DFT code, with a search for lower electronic states (96 atoms): 16 s on one H200."]}